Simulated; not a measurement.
{"formula": "Ti3RuSe6", "space_group": "R-3", "property": "electric field gradients and quadrupole couplings", "method": {"name": "r²SCAN", "program": "dft", "known_error": "In our tests on 74 crystals, none a known magnet or with a U, 83 quadrupole couplings lay typically 10% from the measured ones, but small ones can be far off, and in four salts with nearly degenerate d orbitals Fe's Mössbauer splittings were mostly 1.6 to 3 times too large."}, "notes": ["The gradients are for atoms at rest. Vzz is the tensor's principal value of largest size. A coupling is the size of eQVzz/h, for the isotope's tabulated quadrupole moment Q (Stone, IAEA, INDC(NDS)-0833, 2021). A site's number counts its element's sites in the structure's order.", "The gradients are those of the magnetic state, whose order, uneven filling of the orbitals or slight distortion can give a site a gradient or an asymmetry that the structure's symmetry forbids. Where it makes a site's atoms differ, the largest is given. An NQR line leaves out the hyperfine field of that order, which would split it."], "caution": "Some of these results are doubtful; see the notes after them.", "structure": {"cell": {"a": 6.182, "c": 17.818}, "sites": [["Ti", "3a", 0, 0, 0], ["Ti", "6c", 0, 0, 0.3328], ["Ru", "3b", 0, 0, 0.5], ["Se", "18f", 0.001, 0.3349, 0.5804]], "relaxed_in": "r²SCAN", "starting_structure": "a calculated one from the Alexandria database"}, "values": {"sites": {"Ti1": {"Vzz_1e21_V_per_m2": -1.61, "asymmetry": 0.0, "Vzz_axis": "along c", "isotope": "49Ti", "quadrupole_coupling_size_MHz": 9.59, "highest_NQR_line_MHz": 2.06}, "Ti2": {"Vzz_1e21_V_per_m2": -2.94, "asymmetry": 0.0, "Vzz_axis": "along c", "isotope": "49Ti", "quadrupole_coupling_size_MHz": 17.6, "highest_NQR_line_MHz": 3.76}, "Ru": {"Vzz_1e21_V_per_m2": 1.51, "asymmetry": 0.0, "isotope": "101Ru", "quadrupole_coupling_size_MHz": 16.8, "highest_NQR_line_MHz": 5.05}, "Se": {"Vzz_1e21_V_per_m2": 9.69, "asymmetry": 0.29}}}, "ground_state": {"method": "r²SCAN", "program": "dft", "energy_above_hull_meV_per_atom": 34, "magnetic_order": "ferromagnetic", "kind_of_order_is_decided_in_this_method": false}, "notes_on_the_results": {"notes": ["At Ru and Se, a coarser mesh of k-points may change the gradient by up to a quarter, or by 0.04 × 10²¹ V/m² where it is small.", "The remaining notes are on the crystal's structure and ground state.", "The magnetic order is undecided, since the lowest states are too close to rank with confidence. DFT often gives a metal weak moments that the real one lacks, so this one's may not be real."]}, "run_times": {"this_property": ["r²SCAN single point with electric field gradients, 2 runs (10 atoms, spin-polarised): 93 s (13×13×13 k-mesh) and 2.4 min (11×11×11 k-mesh) on 16 vCPUs."]}}